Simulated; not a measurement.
{"series": "BBr* → B* + Br*, on the clean faces of conductors", "what_changes": "the face", "about": "These values are gathered from the members' own records, and the series may have further members that aren't given here. A pair of members is compared in the methods that have both. The methods disagree on it if two put it in opposite orders, each by more than any stated margin, and it's otherwise too close to tell if one is within that margin. Signs are counted likewise. A percentage is null where the mean size is within the margin. Agreement between methods doesn't show that they're right.", "quantities": [{"quantity": "the reaction's energy, in eV", "methods_and_checks": ["Plane-wave PAW DFT. rev-vdW-DF2 made the structures and vibrations, from starts that learned potentials proposed, and r²SCAN+rVV10, optB88-vdW and RPBE are single points on those structures. optB88-vdW is close kin to rev-vdW-DF2, so their agreement shows little, and RPBE has no dispersion, so it binds large fragments too weakly. A star marks what is adsorbed. Each fragment is alone in its cell on a clean face, where a film that grows is crowded and rough. Energies are electronic, with no zero-point energy unless they say so. Against 9 binding energies of H, O and small molecules on Ru, Rh and Ir, derived from measurements, the mean absolute error was 0.33 eV (29% of the mean size) in rev-vdW-DF2, 0.49 (43%) in r²SCAN+rVV10, 0.33 (29%) in optB88-vdW and 0.29 (25%) in RPBE. In rev-vdW-DF2, all of them were too strong. RPBE's error is mostly that of NH₃ and two alkanes, which it binds too weakly or not at all. In rev-vdW-DF2, 7 differences between them of over 0.2 eV (0.61 on average) were 25% off, and 100% had the right sign. So rev-vdW-DF2 missed our pass mark (0.2 eV and 25%, with differences under 50% off and 85% right in sign). Trends between faces are barely tested. No measured case had a halogen, a precursor or a large ligand, or was on Mo or a compound."], "members": [{"member": "Mo(110)", "rev-vdW-DF2": -0.89, "r²SCAN+rVV10": -1.01, "optB88-vdW": -0.88, "RPBE": -0.74}, {"member": "Mo(321)", "rev-vdW-DF2": -0.99, "r²SCAN+rVV10": -1.14, "optB88-vdW": -1.02, "RPBE": -1.06}, {"member": "W(110)", "rev-vdW-DF2": -0.76, "r²SCAN+rVV10": -0.97, "optB88-vdW": -0.71, "RPBE": -0.52}], "agreement": {"margin": 0.05, "all methods but RPBE": {"on_each_member's_sign": {"agree": 3, "disagree": 0}, "on_each_pair's_order": {"agree": 2, "disagree": 0, "too_close_to_tell": 1}}, "all methods": {"on_each_member's_sign": {"agree": 3, "disagree": 0}, "on_each_pair's_order": {"agree": 2, "disagree": 0, "too_close_to_tell": 1}}, "r²SCAN+rVV10 against rev-vdW-DF2": {"on_each_member's_sign": {"agree": 3, "disagree": 0}, "on_each_pair's_order": {"agree": 2, "disagree": 0, "too_close_to_tell": 1}, "mean_difference": -0.16, "mean_absolute_difference_as_percent_of_the_mean_size": 18.2, "mean_absolute_difference_in_changes_between_members_as_percent_of_their_mean_size": 39.1}, "optB88-vdW against rev-vdW-DF2": {"on_each_member's_sign": {"agree": 3, "disagree": 0}, "on_each_pair's_order": {"agree": 3, "disagree": 0}, "mean_difference": 0.01, "mean_absolute_difference_as_percent_of_the_mean_size": 3.4, "mean_absolute_difference_in_changes_between_members_as_percent_of_their_mean_size": 34.8}, "RPBE against rev-vdW-DF2": {"on_each_member's_sign": {"agree": 3, "disagree": 0}, "on_each_pair's_order": {"agree": 3, "disagree": 0}, "mean_difference": 0.107, "mean_absolute_difference_as_percent_of_the_mean_size": 17.4, "mean_absolute_difference_in_changes_between_members_as_percent_of_their_mean_size": 134.8}}}, {"quantity": "the barrier, as the rise from the reactants to the highest of them, the top and the products, in eV", "methods_and_checks": ["Plane-wave PAW DFT. rev-vdW-DF2 made the structures and vibrations, from starts that learned potentials proposed, and r²SCAN+rVV10, optB88-vdW and RPBE are single points on those structures. optB88-vdW is close kin to rev-vdW-DF2, so their agreement shows little, and RPBE has no dispersion, so it binds large fragments too weakly. A star marks what is adsorbed. Each fragment is alone in its cell on a clean face, where a film that grows is crowded and rough. Energies are electronic, with no zero-point energy unless they say so. Against 15 barriers of small molecules on Ru, Rh, Ir and NiAl, derived from measurements (three are those of functionals that match molecular beams, one of them RPBE), the mean absolute error was 0.41 eV (46% of the mean size) in rev-vdW-DF2, 0.50 (55%) in r²SCAN+rVV10, 0.35 (39%) in optB88-vdW and 0.16 (18%) in RPBE. On average rev-vdW-DF2 put the 7 from the gas 0.56 eV (77%) too low, the 5 splittings on the surface 0.29 eV (31%) too low and the 3 recombinations 0.28 eV (22%) too high. In rev-vdW-DF2, 29 differences between them of over 0.2 eV (0.87 on average) were 58% off, and 86% had the right sign. So rev-vdW-DF2 missed our pass mark (0.2 eV and 25%, with differences under 50% off and 85% right in sign). RPBE met it. Trends between faces are barely tested. No measured case had a halogen, a precursor or a large ligand, or was on Mo or a silicide."]}]}